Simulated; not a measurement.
{"formula": "Ba3Pt3Sn", "space_group": "Cmcm", "property": "optical response and colour of a metal", "method": {"name": "r²SCAN", "program": "dft", "known_error": "In our tests on 21 metals, its reflectance near 633 nm missed the measured one by 4 percentage points in the median, but by 19 to 28 in copper, TiN and AuAl₂, and in an earlier test by 38 in VN."}, "notes": ["The spectrum is that of independent particles, without local fields or spin–orbit coupling. The free electrons' damping isn't calculated, but taken as 0.1 eV. The transitions between bands are smeared by 0.1 eV, and their lifetimes, which would smooth peaks and dips, are left out.", "A reflectance is a flat surface's at normal incidence, and the colour is that of its mirror reflection in daylight. They and ε are means over polarisations. The film is free-standing and has that mean ε, and the sunlight is AM1.5G. The sphere is far smaller than the wavelength, and a value for a range is a mean over photon energy.", "The lowest plasmon is taken as the first energy at which ε₁ rises through zero with an ε₂ under 2, or under 5 if that zero is sharp. The strongest peak of energy loss can lie far higher. Over 8 eV ε₁ often grazes zero, so the plasmon can be many eV wide, and another zero could have counted. Its energy hasn't been tested against measurement."], "values": {"unscreened_plasma_energy_of_free_electrons_eV": 2.88, "least_unscreened_plasma_energy_over_polarisations_eV": 1.22, "polarisation_of_plasmon_and_onset": "along a", "lowest_plasmon_eV": 10.26, "interband_onset_eV": null, "reflectance_percent": {"450 nm": 37, "550 nm": 47, "633 nm": 46, "650 nm": 46}, "permittivity_at_633_nm": {"ε1": 1.7, "ε2": 14}, "interband_ε2": {"0.5 eV": 57, "0.75 eV": 29, "1 eV": 18, "1.25 eV": 13, "1.5 eV": 13, "2 eV": 14, "3 eV": 9.0, "5 eV": 6.0}, "colour_CIELAB": {"L*": 73, "a*": -1, "b*": 8, "C*": 8}, "sunlight_absorbed_by_an_opaque_piece_percent": 50, "daylight_through_a_10_nm_film_percent": 36, "width_of_hyperbolic_range_eV": 0.0, "absorption_of_a_small_sphere_in_water_um2_per_um3": {"400 to 700 nm": 21, "700 to 1350 nm": 7.7}, "mean_interband_ε2_from_800_to_2500_nm": 23}, "structure": {"cell": {"a": 4.618, "b": 11.592, "c": 14.981}, "sites": [["Ba", "4c", 0, 0.0101, 0.25], ["Ba", "8f", 0, 0.2766, 0.6055], ["Pt", "4c", 0, 0.329, 0.25], ["Pt", "8f", 0, 0.4306, 0.0853], ["Sn", "4a", 0, 0, 0]], "relaxed_in": "r²SCAN", "starting_structure": "a calculated one from the Alexandria database"}, "ground_state": {"method": "r²SCAN", "program": "dft", "energy_above_hull_meV_per_atom": 89, "magnetic_order": "none"}, "notes_on_the_results": {"notes": ["The free electrons' plasma energy is 2.88 eV (3.6 along a, 1.2 along b and 3.2 along c). The plasmon is given for light polarised along a, where the crystal conducts best. That polarisation's ε₁ first rises through zero at 2.62 eV, but with an ε₂ of 6.5 that is too damped to count as a plasmon. The lowest zero that is sharp, or has little loss, is the plasmon at 10.26 eV.", "For light polarised along a, the ε₂ of the transitions between bands is already over 1 at 0.3 eV, the lowest energy that is looked at, so no onset is given. A clear window, in which it stays under 1 just above the plasmon, is looked for only where the plasmon lies under 5 eV.", "At 633 nm, by axis, ε is −2.0 + 11i along a, 7.5 + 12i along b and −0.35 + 18i along c. Depending on the polarisation, it reflects 48% along a, 39% along b and 53% along c, a contrast of 14 points.", "The absorption of a small sphere of it in water has no strong, clear peak between 0.5 and 5 eV, but rises to 79 μm² per μm³ by 5 eV. The sphere's plasmon needs ε₁ near −3.5 and a small ε₂.", "From 0.3 eV, the lowest energy that is looked at, to 4.70 eV, ε₁ is negative for one polarisation and positive for another, and that is the widest of several such stretches. But to count as hyperbolic it has to be larger in size than ε₂ in both, and no such range is 0.05 eV wide. Within that stretch it comes nearest at 1.24 eV, where ε is −14 + 16i along a, 8.7 + 13i along b and −0.33 + 13i along c."]}, "run_times": {"this_property": ["r²SCAN single point with independent-particle optics (14 atoms, 160 k-points, 40-point k-mesh for the optics, 269 bands, k·p interpolation between the k-points): 6.5 min on 4 vCPUs (Intel Xeon)."]}}